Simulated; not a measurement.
{"material": "amorphous SiO₂/largely crystalline HfO₂ with an oxide layer of 50% In and 50% Nd", "family": "dipole layers between amorphous silica and largely crystalline hafnia", "design": {"dopant": "Nd", "codopant": "In", "share": 50}, "added_cations_1e14_per_cm2": {"In": 3.63, "Nd": 3.63}, "method": "Learned potentials made this structure. NEP89 quenched the two films, and PET-MAD relaxed them, and then, with every mass set to 25 u, melted the middle of the stack at 5000 K, held it at 3200 K for 4.5 ps, cooled it to 1400 K in 9 ps and then to 100 K, and relaxed it. r²SCAN in our DFT code at 500 eV (PAW, Γ point, dipole correction) then relaxed it for up to 12 steps, towards 0.12 eV/Å. Atoms tagged 0 stayed where the potentials put them, and those tagged 2 moved as one body. The undoped stacks' and crystalline oxides' values were calculated beforehand in our DFT code, with the same PAW files. A threshold shift is the vacuum step of a blank, which is the same stack with a layer of HfO₂, less this stack's. The learned potential is poor for open 4f shells, so it melted La in place of Nd, and only the DFT relaxation tells the two apart. There Nd is trivalent, with its 4f electrons held in the core, so their levels are left out of the gap.", "check_against_measurements": "This method missed its check: for six elements, differences between mean shifts were 0.32 V off, where 0.25 was allowed and predicting no change gives 0.44. That supports a large change's direction, and not its size. The other quantities are unchecked. No measured shift was compared for In. No measured shift was compared for Nd.", "limits": "There is no silicon channel, gate metal or fixed charge, and the layer was put at the interface by hand. The potentials have no explicit long-range electrostatics. PET-MAD's energies favour large dipoles more than r²SCAN's do, so it probably exaggerates differences between layers. The slab's free faces can set its gap. The melt's height is fixed by an assumed volume for each oxide, which the added thickness mostly repeats.", "note": "This is one small glass. Its step scatters from glass to glass by 0.6 to 1.2 V, depending on the layer, so only the mean of many is a prediction. A state's shares are as our DFT code divides it among the atoms, and another division would give other shares.", "caution": "Some of these results are doubtful; see the notes after them.", "zero_of_the_shifts": "The blank only adds HfO₂ to HfO₂, which should shift nothing, yet its vacuum step lies 0.26 ± 0.05 V from that of the stack with no layer, for an unknown cause. So the zero of these shifts is unsure by about that much, and those from the blank were mostly more negative than the measured ones.", "threshold_shift_of_all_cells_V": {"mean": -0.443, "standard_error": 0.072, "cells": 127, "mean_from_the_stack_with_no_layer": -0.181}, "r2SCAN": {"vacuum_step_hafnia_less_silica_eV": -0.94, "slab_gap_eV": 2.79, "highest_filled_state_shares": {"Si": 0.0, "O": 0.96, "Hf": 0.04, "Nd": 0.0, "In": 0.0}, "lowest_empty_state_shares": {"Si": 0.01, "O": 0.51, "Hf": 0.04, "Nd": 0.03, "In": 0.41}, "threshold_shift_V": -0.676, "largest_force_left_eV_per_angstrom": 0.063, "dopants": {"In": {"effective_coordination_number": 4.7, "oxygen_bond_angstrom": 2.103, "share_of_its_oxygens_on_Si": 0.22, "share_of_its_oxygens_on_Hf": 0.78}, "Nd": {"effective_coordination_number": 5.69, "oxygen_bond_angstrom": 2.39, "share_of_its_oxygens_on_Si": 0.45, "share_of_its_oxygens_on_Hf": 0.55}}, "Si_O_Si_bridges": 44, "oxygens_on_one_Si": 8, "O_O_bonds": 0}, "structure_from_the_learned_potentials": {"cell_angstrom": [10.5, 10.5, 29.0], "elements": "Si O Si O O O O O O Si O O O O Si Si O Si O Si O O O O Si O Si Si O O Si O O Si Si Si O O O Si O Si O O O Si Si Si Si O O O O O O O O O O O Si Si O O Si O O Si O O O O Hf O O O O O O O O O O O Hf Hf Hf O Hf O O O O O Hf Hf O O Hf O Hf O O O Hf O O O O Hf Hf O O Hf O O O O Hf Hf O O Hf Hf O O Hf O O Hf O O O Hf Hf O O O Hf O Hf O Hf O Nd O O O O Nd O Nd In Nd O O In O O O In In O O", "tags": "11101010110010101110000110000110000010011010110111100110111000100001110011112122211211121222111221212222121122212221211121121112211112211221222211111111111111111111", "positions_angstrom": [[5.174, 0.151, 12.851], [10.103, 1.24, 10.242], [4.113, 8.948, 14.881], [9.895, 1.526, 6.105], [5.825, 3.503, 12.505], [2.95, 8.216, 5.383], [5.973, 0.771, 14.088], [3.954, 6.67, 8.808], [8.235, 2.556, 11.846], [9.628, 1.696, 11.784], [7.539, 0.433, 5.337], [5.524, 9.154, 5.308], [1.374, 7.569, 11.729], [8.316, 4.594, 7.749], [6.81, 8.864, 10.776], [4.426, 3.384, 8.631], [3.134, 3.278, 12.427], [6.968, 5.295, 8.423], [1.988, 1.962, 10.544], [0.412, 2.685, 6.648], [1.203, 8.597, 7.294], [1.874, 0.763, 8.272], [1.94, 2.366, 6.232], [6.351, 6.743, 7.865], [8.214, 6.09, 11.216], [10.326, 4.081, 6.083], [7.068, 9.426, 5.778], [8.041, 10.284, 8.378], [0.317, 2.795, 8.277], [5.613, 8.352, 9.847], [1.849, 2.269, 12.17], [9.375, 7.399, 7.328], [2.1, 6.208, 6.877], [9.219, 7.242, 5.711], [4.06, 9.236, 6.038], [2.875, 1.327, 7.082], [9.554, 0.365, 12.713], [3.12, 4.274, 8.302], [8.546, 5.795, 5.386], [7.434, 3.602, 12.837], [6.26, 9.647, 12.106], [1.636, 7.568, 6.104], [7.718, 7.667, 11.426], [5.764, 4.244, 8.278], [7.357, 5.527, 9.973], [4.566, 2.844, 11.75], [8.265, 1.59, 6.214], [5.116, 7.708, 8.439], [0.614, 6.905, 10.505], [4.587, 3.166, 10.197], [7.663, 9.954, 9.913], [0.289, 7.352, 5.178], [3.415, 0.221, 6.039], [9.802, 6.044, 10.974], [0.943, 5.499, 16.378], [9.588, 9.929, 8.042], [7.882, 5.159, 12.512], [3.937, 9.763, 13.446], [5.758, 8.28, 17.919], [7.849, 1.303, 7.792], [10.303, 8.498, 8.092], [2.657, 5.803, 8.352], [1.507, 5.995, 9.485], [7.112, 9.356, 7.41], [8.732, 4.411, 6.205], [4.313, 8.902, 7.589], [8.168, 8.371, 5.177], [0.922, 1.671, 9.326], [0.292, 2.767, 12.299], [10.482, 8.136, 9.632], [4.19, 2.051, 7.728], [7.878, 3.098, 5.712], [4.305, 9.772, 18.385], [1.976, 1.119, 13.303], [2.721, 5.625, 18.334], [9.843, 8.376, 14.258], [0.795, 4.23, 23.822], [6.084, 0.358, 18.194], [4.296, 4.23, 23.822], [0.796, 9.479, 23.823], [9.548, 1.821, 21.813], [4.322, 0.649, 20.094], [4.485, 2.859, 16.044], [7.796, 9.478, 23.822], [7.75, 9.587, 17.929], [4.371, 4.157, 17.644], [5.93, 7.118, 19.714], [4.298, 9.478, 23.822], [2.605, 7.155, 19.742], [6.047, 9.796, 22.003], [6.045, 1.823, 21.813], [9.548, 9.795, 22.002], [0.83, 8.425, 19.934], [0.72, 0.379, 16.248], [0.876, 4.604, 18.349], [2.546, 8.328, 23.393], [4.293, 7.038, 23.76], [9.572, 5.75, 18.3], [9.547, 3.079, 23.395], [7.854, 3.174, 19.812], [4.297, 5.664, 22.292], [7.799, 4.229, 23.823], [7.799, 7.037, 23.763], [4.298, 1.789, 23.77], [9.586, 7.27, 19.676], [2.546, 4.548, 22.004], [4.364, 5.71, 16.218], [2.687, 8.137, 14.9], [9.547, 4.543, 22.0], [6.047, 3.078, 23.396], [9.547, 8.328, 23.394], [7.787, 0.698, 20.204], [0.797, 7.037, 23.767], [4.298, 0.416, 22.297], [2.541, 7.074, 21.809], [4.284, 6.003, 20.285], [0.797, 1.788, 23.768], [2.484, 8.378, 17.929], [7.761, 4.653, 18.363], [0.822, 9.793, 18.428], [2.548, 1.826, 21.815], [4.24, 8.463, 19.904], [9.5, 1.943, 19.737], [2.547, 3.08, 23.397], [2.608, 0.511, 18.184], [0.835, 5.877, 20.09], [2.581, 2.006, 19.609], [6.048, 4.546, 22.005], [6.048, 7.072, 21.811], [6.143, 1.888, 19.612], [7.805, 8.373, 19.528], [0.817, 0.616, 20.077], [7.772, 5.916, 20.112], [7.798, 0.414, 22.295], [0.796, 5.665, 22.293], [4.36, 3.094, 19.442], [5.902, 5.567, 18.365], [7.797, 1.787, 23.765], [0.798, 0.416, 22.296], [7.89, 0.742, 16.043], [7.799, 5.663, 22.293], [9.55, 7.071, 21.811], [6.047, 8.329, 23.393], [2.548, 9.8, 22.006], [7.94, 9.655, 14.161], [9.858, 8.419, 17.868], [2.378, 3.149, 17.715], [6.406, 3.106, 17.726], [7.693, 3.257, 14.386], [9.553, 6.815, 15.964], [0.799, 3.124, 19.787], [1.096, 9.276, 13.159], [2.592, 6.736, 16.429], [2.711, 1.447, 15.739], [9.598, 3.222, 17.776], [4.638, 1.217, 11.799], [6.422, 2.244, 15.664], [4.095, 9.998, 16.146], [7.678, 5.544, 16.427], [5.486, 8.13, 14.761], [9.653, 1.626, 16.492], [6.107, 6.883, 16.312], [9.445, 0.431, 18.299], [7.76, 8.488, 16.259]]}, "structure_after_r2SCAN": {"cell_angstrom": [10.5, 10.5, 29.0], "elements": "Si O Si O O O O O O Si O O O O Si Si O Si O Si O O O O Si O Si Si O O Si O O Si Si Si O O O Si O Si O O O Si Si Si Si O O O O O O O O O O O Si Si O O Si O O Si O O O O Hf O O O O O O O O O O O Hf Hf Hf O Hf O O O O O Hf Hf O O Hf O Hf O O O Hf O O O O Hf Hf O O Hf O O O O Hf Hf O O Hf Hf O O Hf O O Hf O O O Hf Hf O O O Hf O Hf O Hf O Nd O O O O Nd O Nd In Nd O O In O O O In In O O", "tags": "11101010110010101110000110000110000010011010110111100110111000100001110011112122211211121222111221212222121122212221211121121112211112211221222211111111111111111111", "positions_angstrom": [[5.213, 0.054, 12.668], [10.185, 1.157, 10.233], [4.233, 8.662, 14.493], [9.895, 1.526, 6.105], [5.909, 3.41, 12.483], [2.95, 8.216, 5.383], [6.036, 0.552, 13.928], [3.954, 6.67, 8.808], [8.303, 2.499, 11.652], [9.683, 1.624, 11.754], [7.539, 0.433, 5.337], [5.524, 9.154, 5.308], [1.457, 7.597, 11.663], [8.316, 4.594, 7.749], [6.875, 8.771, 10.688], [4.426, 3.384, 8.631], [3.197, 3.223, 12.438], [6.965, 5.291, 8.399], [2.026, 2.041, 10.489], [0.412, 2.685, 6.648], [1.203, 8.597, 7.294], [1.874, 0.763, 8.272], [1.94, 2.366, 6.232], [6.34, 6.714, 7.785], [8.276, 6.039, 11.183], [10.326, 4.081, 6.083], [7.068, 9.426, 5.778], [8.041, 10.284, 8.378], [0.317, 2.795, 8.277], [5.674, 8.274, 9.783], [1.903, 2.242, 12.124], [9.375, 7.399, 7.328], [2.1, 6.208, 6.877], [9.219, 7.242, 5.711], [4.06, 9.236, 6.038], [2.875, 1.327, 7.082], [9.586, 0.309, 12.705], [3.12, 4.274, 8.302], [8.546, 5.795, 5.386], [7.535, 3.49, 12.717], [6.296, 9.555, 11.97], [1.636, 7.568, 6.104], [7.784, 7.62, 11.411], [5.764, 4.244, 8.278], [7.388, 5.552, 9.933], [4.62, 2.814, 11.73], [8.265, 1.59, 6.214], [5.12, 7.675, 8.389], [0.645, 6.911, 10.497], [4.603, 3.206, 10.197], [7.714, 9.91, 9.9], [0.289, 7.352, 5.178], [3.415, 0.221, 6.039], [9.865, 6.005, 10.985], [1.08, 5.199, 15.914], [9.588, 9.929, 8.042], [7.93, 5.075, 12.45], [3.966, 9.639, 13.181], [5.904, 7.903, 17.49], [7.849, 1.303, 7.792], [10.303, 8.498, 8.092], [2.657, 5.803, 8.352], [1.506, 5.989, 9.466], [7.112, 9.356, 7.41], [8.732, 4.411, 6.205], [4.313, 8.902, 7.589], [8.168, 8.371, 5.177], [0.948, 1.679, 9.312], [0.335, 2.696, 12.301], [10.452, 8.111, 9.624], [4.19, 2.051, 7.728], [7.878, 3.098, 5.712], [4.493, 9.388, 17.967], [2.061, 1.022, 13.169], [2.896, 5.231, 17.845], [9.86, 8.091, 13.916], [1.002, 3.838, 23.335], [6.261, 0.008, 17.728], [4.504, 3.839, 23.335], [1.003, 9.088, 23.335], [9.755, 1.429, 21.326], [4.524, 0.274, 19.63], [4.682, 2.599, 15.656], [8.004, 9.086, 23.334], [7.958, 9.293, 17.518], [4.533, 3.856, 17.23], [6.123, 6.747, 19.245], [4.505, 9.087, 23.335], [2.801, 6.761, 19.267], [6.254, 9.404, 21.515], [6.252, 1.431, 21.326], [9.755, 9.404, 21.514], [1.022, 8.045, 19.478], [0.957, -0.104, 15.675], [1.041, 4.219, 17.854], [2.753, 7.937, 22.906], [4.5, 6.647, 23.273], [9.759, 5.357, 17.835], [9.755, 2.687, 22.908], [8.099, 2.8, 19.348], [4.504, 5.272, 21.805], [8.006, 3.838, 23.336], [8.006, 6.645, 23.276], [4.505, 1.397, 23.282], [9.784, 6.886, 19.2], [2.754, 4.156, 21.517], [4.549, 5.403, 15.767], [2.816, 7.852, 14.496], [9.755, 4.151, 21.513], [6.254, 2.687, 22.908], [9.755, 7.936, 22.906], [7.998, 0.294, 19.675], [1.004, 6.645, 23.279], [4.506, 0.025, 21.81], [2.748, 6.683, 21.321], [4.477, 5.599, 19.786], [1.005, 1.396, 23.281], [2.691, 7.993, 17.485], [7.956, 4.299, 17.903], [1.038, 9.388, 17.97], [2.756, 1.434, 21.327], [4.419, 8.079, 19.486], [9.726, 1.57, 19.241], [2.754, 2.689, 22.91], [2.787, 0.147, 17.732], [1.034, 5.492, 19.6], [2.765, 1.637, 19.156], [6.255, 4.154, 21.517], [6.255, 6.68, 21.323], [6.344, 1.526, 19.154], [8.009, 7.993, 19.051], [1.025, 0.234, 19.61], [7.971, 5.541, 19.637], [8.005, 0.022, 21.808], [1.004, 5.274, 21.805], [4.537, 2.715, 18.983], [6.097, 5.19, 17.914], [8.004, 1.395, 23.277], [1.006, 0.024, 21.808], [8.093, 0.365, 15.677], [8.006, 5.271, 21.806], [9.757, 6.68, 21.323], [6.254, 7.937, 22.905], [2.755, 9.408, 21.518], [7.959, 9.332, 13.866], [10.076, 8.017, 17.39], [2.534, 2.758, 17.238], [6.607, 2.745, 17.346], [7.915, 3.015, 14.197], [9.696, 6.502, 15.565], [0.991, 2.757, 19.329], [1.133, 9.213, 13.176], [2.752, 6.371, 15.933], [2.976, 1.115, 15.445], [9.844, 2.805, 17.259], [4.699, 1.184, 11.681], [6.636, 1.922, 15.389], [4.264, 9.648, 15.795], [7.851, 5.258, 16.002], [5.616, 7.872, 14.295], [9.921, 1.211, 15.93], [6.267, 6.579, 15.84], [9.713, 0.054, 17.799], [7.881, 8.154, 15.87]]}, "notes_on_the_results": {"known_limit": "Where our DFT code holds a lanthanide's 4f shell in the core, it uses pslibrary's PAW files with an added f projector. That projector was set by agreement with VASP, so a repeat in VASP isn't wholly independent. "}, "run_times": ["melt and quench of 2 cells with the learned potential PET-MAD, 64 runs (164 atoms): 2,757 to 4,960 s each on 4 vCPUs (AMD EPYC, Intel Xeon).", "r²SCAN relaxation in our DFT code, 127 runs (164 atoms): 118 to 1,465 s each on 16 vCPUs (AMD EPYC, Intel Xeon).", "HSE06 single point in our DFT code, 4 runs (164 atoms): 840 to 1,235 s each on 16 vCPUs (Intel Xeon)."]}